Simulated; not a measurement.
{"formula": "BaSrTe2", "space_group": "R-3m", "property": "effective masses", "method": {"name": "r²SCAN+rVV10 without spin–orbit coupling or phonons, as the bare bands' conductivity masses, averaged over each edge's carriers at 300 K", "program": "The DFT code and BoltzTraP2 26.3.1", "known_error": "In our tests against HSE06 with spin–orbit coupling, r²SCAN's mean masses were 8% off for the electrons of 12 semiconductors and 13% off for the holes of nine, which were mostly too light."}, "notes": ["The distance to the next band is the least at one k-point, among the states within 0.1 eV of the edge.", "Spin–orbit coupling on its heavy atoms can change the masses markedly.", "Coordinates of k are in the reciprocal axes of the conventional cell.", "The remaining notes are on the crystal's structure and ground state.", "The gap in r²SCAN+rVV10 is typically 20 to 30% too narrow, by our tests.", "With spin–orbit coupling a gap in r²SCAN+rVV10 is usually too narrow, so it needn't be nearer the real one than the gap without."], "values": {"electron_mass_mₑ": 0.37, "electron_density_of_states_mass_mₑ": 0.94, "effective_density_of_conduction_states_at_300_K_per_cm3": 2.3e+19, "conduction_bottom_at": "zone-boundary point k = (0, 0.5, 1)", "distance_to_the_next_conduction_band_eV": 2.24, "hole_mass_mₑ": 0.68, "hole_density_of_states_mass_mₑ": 1.0, "effective_density_of_valence_states_at_300_K_per_cm3": 2.6e+19, "valence_top_at": "Γ", "distance_to_the_next_valence_band_eV": 0.0}, "structure": {"cell": {"a": 4.836, "c": 23.716}, "sites": [["Ba", "3a", 0, 0, 0], ["Sr", "3b", 0, 0, 0.5], ["Te", "6c", 0, 0, 0.2457]], "relaxed_in": "r²SCAN+rVV10", "starting_structure": "a calculated one from the Alexandria database"}, "ground_state": {"method": "r²SCAN+rVV10", "program": "dft", "energy_above_hull_meV_per_atom": 7, "magnetic_order": "none"}, "run_times": {"this_property": ["r²SCAN+rVV10 single point with band energies, 2 runs (4 atoms, 64 k-points): 9 s (bands at 48 k-points) and 20 s (bands at 207 k-points) on 4 vCPUs (AMD EPYC).", "r²SCAN+rVV10 single point with band energies, 4 runs (4 atoms, 64 k-points): from 7 s (bands at 320 k-points) to 26 s (bands at 254 k-points) on 16 vCPUs, summing to 55 s.", "BoltzTraP2, band interpolation and Boltzmann transport (4 atoms, 4 bands, 729 irreducible k-points): 24 s on 4 vCPUs (Intel Xeon).", "Together these used 18 vCPU-minutes."]}}